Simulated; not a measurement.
{"formula": "BaSr15", "space_group": "P4/mmm", "property": "surface energy and work function", "of": {"face": "(0 0 1)", "terminations": ["2 Sr, with 2 Sr at 3.05 Å, 2 Sr at 6.10 Å, 2 Sr at 9.15 Å, 2 Sr at 12.21 Å, 2 Sr at 15.27 Å and BaSr at 18.45 Å beneath it as cut", "2 Sr, with BaSr at 3.18 Å beneath it as cut"]}, "method": {"name": "r²SCAN on a slab", "program": "dft", "known_error": "In our r²SCAN tests on four faces of Fe and Ni, work functions were 0.25 to 1.0 eV too low, and Fe's mean surface energy matched measurement; other magnets' are untested."}, "notes": ["The slab was started in the crystal's magnetic order, and no other was tried at the face.", "The surface stress is rough: in our test on one face of a metal, it went from 0.8 to 1.9 N/m with the mesh and the thickness.", "The cut breaks 21.3 Sr–Sr (4.33 Å) bonds per nm², for the two new faces together.", "The slab's two sides differ, so its energy and stress are their means, and any pair of numbers is in the order of the terminations.", "The slab is bare and stoichiometric. A learned potential (PET-OMat) chose its cut and starting positions, from which r²SCAN relaxed it, with its middle held. A reconstruction may have been missed, and no other thickness was tried."], "caution": "Some of these results are doubtful; see the notes after them.", "structure": {"cell": {"a": 6.125, "c": 24.692}, "sites": [["Ba", "1a", 0, 0, 0], ["Sr", "1b", 0, 0, 0.5], ["Sr", "1c", 0.5, 0.5, 0], ["Sr", "1d", 0.5, 0.5, 0.5], ["Sr", "2g", 0, 0, 0.2527], ["Sr", "2h", 0.5, 0.5, 0.2529], ["Sr", "4i", 0, 0.5, 0.1287], ["Sr", "4i", 0, 0.5, 0.3765]], "relaxed_in": "r²SCAN", "starting_structure": "a guess, made by putting other elements into another crystal's structure, and relaxing or resizing it with learned potentials", "slab": {"atoms": 16, "thickness_A": 24.7, "surface_cell": {"a": 6.12, "b": 6.12, "gamma": 90.0}}}, "values": {"mean_surface_energy_J_per_m2": 0.36, "work_function_eV": [2.56, 2.51], "mean_tensile_surface_stress_averaged_over_directions_N_per_m": 0.2, "outer_atoms_move_out_from_slab_middle_A": [{"Sr": -0.1}, {"Sr": -0.12}]}, "ground_state": {"method": "r²SCAN", "program": "dft", "energy_above_hull_meV_per_atom": 9, "magnetic_order": "ferromagnetic"}, "notes_on_the_results": {"notes": ["The atoms of so soft a crystal can stay where the learned potential left them, with forces under the limit, so the outer atoms' moves are unsure.", "Another cut of this face gives 0.35 J/m², as the mean of its two sides.", "The remaining notes are on the crystal's structure and ground state.", "DFT often gives a metal weak moments that the real one lacks, so this one's may not be real."]}, "run_times": {"this_property": ["The learned potential PET-OMat, first guess at the structure, which DFT may not use (16 atoms): 10 s on 4 vCPUs (AMD EPYC).", "The learned potential PET-OMat, screening and relaxations of candidate slabs, 3 runs (at most 96 atoms): from 26 s (1 face) to 2.4 min (15 faces) on 16 vCPUs, summing to 3.5 min.", "r²SCAN relaxation in a fixed cell, 4 runs (spin-polarised, cell with vacuum): from 68 s (16 atoms, 36 k-points, 3 steps) to 13 min (48 atoms, 10 k-points, 4 steps) on 16 vCPUs (AMD EPYC), summing to 19 min.", "r²SCAN single point, 7 runs (spin-polarised): from 77 s (16 atoms, 81 k-points, cell with vacuum) to 30 min (16 atoms, 266 k-points) on 16 vCPUs (AMD EPYC), summing to 50 min.", "Together these used 19 vCPU-hours.", "These runs were for 4 cuts of its faces together."]}}